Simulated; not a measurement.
{"formula": "Hf2Zn3Ga3", "space_group": "Pmmm", "property": "relaxed structure and formation energy", "method": {"name": "r²SCAN", "program": "dft", "known_error": "On alloys and other crystals with few anions or none in our tests, it missed measured formation enthalpies by 0.05 eV per atom and volumes by 1.5% on average. Its competing phases and elements may have used any of our builds. Put on one zero, their energies agreed within 0.13 meV per atom in nine of ten, but about one magnetic run in fifty ended in another state."}, "notes": ["A learned potential took the relaxation's first steps, and DFT finished it. No distortion of lower symmetry was looked for, except any that an order of spins or orbitals brings, so the crystal may be unstable against one.", "The values with spin–orbit coupling rest on a further run, with no atom moved. All the others leave it out.", "The hull is built from a list of measured and predicted phases of these elements, in the same method. Most of those were relaxed by a learned potential and then loosely by DFT, which in a few left the potential's cell as it was.", "In our tests the cohesive energies of 22 transition metals missed by 0.4 eV per atom on average, and a compound carries its elements' errors in proportion.", "The states at the Fermi level are averaged over about 0.1 eV.", "A label such as Zn1 counts that element's sites, in the structure's order.", "The formation energy is relative to hcp Hf, hcp Zn and α-Ga.", "Our list of phases has no other structure of this formula, so none was compared."], "structure": {"cell": {"a": 3.965, "b": 4.005, "c": 8.085}, "sites": [["Hf", "2q", 0, 0, 0.2541], ["Zn", "1b", 0.5, 0, 0], ["Zn", "1e", 0, 0.5, 0], ["Zn", "1g", 0, 0.5, 0.5], ["Ga", "1d", 0.5, 0, 0.5], ["Ga", "2t", 0.5, 0.5, 0.2409]], "relaxed_in": "r²SCAN", "before_relaxation": {"source": "a calculated one, made by putting other elements into a structure from the Materials Project or the Crystallography Open Database and relaxing it with the learned potential PET-OMat", "space_group": "Pmmm", "cell": {"a": 4.003, "b": 4.042, "c": 8.186}, "sites": [["Hf", "2q", 0, 0, 0.2545], ["Zn", "1b", 0.5, 0, 0], ["Zn", "1e", 0, 0.5, 0], ["Zn", "1g", 0, 0.5, 0.5], ["Ga", "1d", 0.5, 0, 0.5], ["Ga", "2t", 0.5, 0.5, 0.2415]]}}, "values": {"formation_energy_eV_per_atom": -0.419, "energy_above_hull_meV_per_atom": 0, "cohesive_energy_eV_per_atom": 3.63, "band_gap_eV": 0.0, "states_at_fermi_level_per_eV_per_atom": 0.22, "unenhanced_sommerfeld_coefficient_mJ_per_K2_per_mol_of_atoms": 0.52, "density_g_per_cm3": 9.86, "volume_Å3_per_atom": 16.05, "magnetic_order": "none", "formation_energy_with_spin_orbit_eV_per_atom": -0.417, "band_gap_with_spin_orbit_eV": 0.0, "states_at_fermi_level_with_spin_orbit_per_eV_per_atom": 0.22, "dimensions_of_bonding": 3, "is_polar": false, "nearest_neighbours_Å": {"Zn–Ga": 2.78, "Hf–Ga": 2.81}, "neighbours": {"Hf": "6 Ga (2 at 2.81 and 4 at 2.82 Å) and 6 Zn (2 at 2.82, 2 at 2.85 and 2 at 2.87 Å) [cuboctahedron]", "Zn1": "4 Ga at 2.79 Å, 4 Zn at 2.82 Å and 4 Hf at 2.85 Å [cuboctahedron]", "Zn2": "4 Ga at 2.78 Å, 4 Zn at 2.82 Å and 4 Hf at 2.87 Å [cuboctahedron]", "Zn3": "8 Ga (4 at 2.82 and 4 at 2.88 Å) and 4 Hf at 2.82 Å [cuboctahedron]", "Ga1": "4 Hf at 2.81 Å, 4 Zn at 2.82 Å and 4 Ga at 2.90 Å [cuboctahedron]", "Ga2": "6 Zn (2 at 2.78, 2 at 2.79 and 2 at 2.88 Å), 4 Hf at 2.82 Å and 2 Ga at 2.90 Å [cuboctahedron]"}, "shortest_distances_of_other_pairs_Å": {"Hf–Hf": 3.97}, "lowest_mixture_of_other_formulas": [{"formula": "HfZn2Ga", "space_group": "P4/mmm", "share_of_atoms": 0.5, "formation_energy_eV_per_atom": -0.385, "structure_is_from": "the Materials Project"}, {"formula": "HfZnGa2", "space_group": "P4/mmm", "share_of_atoms": 0.5, "formation_energy_eV_per_atom": -0.422, "structure_is_by_analogy": true}], "energy_above_that_mixture_meV_per_atom": -16}, "notes_on_the_results": {"notes": ["The relaxed crystal is itself among the listed phases, one built by analogy with a form of Zr₂Zn₃Ga₃.", "No lower state came from starting with parallel spins."]}, "run_times": {"relaxation_and_ground_state": ["The learned potential PET-MAD, first guess at the structure, which DFT may not use (8 atoms): 12 s on 4 vCPUs (Intel Xeon).", "r²SCAN single point, 5 runs (8 atoms): from 9 s (252 k-points, light settings) to 19 s (648 k-points) on 4 vCPUs (AMD EPYC), summing to 69 s.", "r²SCAN relaxation, 2 runs (8 atoms): 10 s (294 k-points, 5 steps) and 12 s (648 k-points, 4 steps) on 16 vCPUs (AMD EPYC).", "r²SCAN single point with band energies (8 atoms, 360 k-points, bands at 292 k-points): 9 s on 16 vCPUs (AMD EPYC).", "r²SCAN single point with density of states (8 atoms, 144 k-points, 1,152-point k-mesh for the density of states): 21 s on 4 vCPUs (AMD EPYC).", "r²SCAN+SOC single point with density of states (8 atoms, 144 k-points, 1,152-point k-mesh for the density of states): 31 s on 16 vCPUs (AMD EPYC).", "Together these used 23 vCPU-minutes."]}}